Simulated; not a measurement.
{"formula": "IrSbSe4", "space_group": "C2/m", "property": "phonon spectrum", "method": {"name": "harmonic phonons by finite displacements in r²SCAN+rVV10", "program": "The DFT code for the forces and phonopy 4.13 for the interpolation, with our own scripts for the force constants and sums", "known_error": "In our tests of r²SCAN on insulators without moments, the highest optical frequency at Γ, without any longitudinal shift, was typically 1.3% from the measured one (91 crystals) and the entropy at 298 K 1.2% (62), with nine in ten within about 6 and 4%, but one soft polar mode was 30% too low."}, "notes": ["The force constants are from frozen waves at 6 distinct wavevectors, on a superlattice that is at least 7 Å across.", "The LO–TO splitting is from Born charges and ε∞ found by perturbation theory with r²SCAN.", "The optical frequencies at Γ are without the shift of the longitudinal modes.", "The sums over the modes are given whether or not the crystal survives to each temperature, and leave out anharmonicity and thermal expansion.", "An instability between the calculated wavevectors could be missed, as could a weak one to a uniform strain.", "The Debye temperature is that of a Debye spectrum with the same mean frequency, and can lie far from the usual one, which rests on the sound waves.", "The dispersion's lines are in the reciprocal axes of the conventional cell, and run from Γ up to the wave that doubles the primitive cell. A point with * is interpolated, which is least sure for the lowest branches, and can make a real mode imaginary. At ζ = 0 the longitudinal modes have their shift for that direction. On a superlattice under 10 Å across, a low mode with * can be off by half or more, as one was in our test of HfVGe.", "Wavevectors q are in the reciprocal axes of the conventional cell.", "The values leave out spin–orbit coupling.", "The remaining notes are on the crystal's structure and ground state.", "Without spin–orbit coupling, a narrow gap in r²SCAN+rVV10 of a compound of Sb, Te, Hg or Tl can be too wide as well as too narrow."], "caution": "Some of these results are doubtful; see the notes after them.", "structure": {"cell": {"a": 13.192, "b": 3.764, "c": 6.516, "beta": 117.69}, "sites": [["Ir", "2a", 0, 0, 0], ["Sb", "2d", 0, 0.5, 0.5], ["Se", "4i", 0.1271, 0, 0.8128], ["Se", "4i", 0.3846, 0, 0.742]], "relaxed_in": "r²SCAN+rVV10", "starting_structure": "a calculated one from the Alexandria database"}, "values": {"has_imaginary_modes": false, "highest_frequency_cm-1": 245, "optical_frequencies_at_gamma_cm-1": [84, 93, 149, 158, 162, 166, 175, 186, 188, 197, 202, 209, 216, 232, 242], "highest_longitudinal_frequency_at_gamma_cm-1": 243, "frequencies_at_zone_boundary_cm-1": {"q = (1, 0, 0)": [24, 25, 32, 92, 96, 146, 151, 166, 173, 173, 186, 189, 196, 206, 209, 214, 236, 245], "q = (1, 0, 1/2)": [35, 40, 66, 66, 99, 119, 153, 169, 176, 184, 192, 195, 198, 206, 208, 220, 226, 238], "q = (0, 0, 1/2)": [48, 53, 67, 69, 96, 123, 160, 164, 175, 182, 189, 197, 203, 205, 210, 223, 224, 244], "q = (1/2, 1/2, 0)": [62, 81, 114, 126, 129, 148, 161, 175, 177, 181, 183, 190, 194, 202, 204, 212, 212, 225], "q = (1/2, 1/2, 1/2)": [71, 86, 90, 109, 152, 152, 156, 166, 172, 174, 178, 181, 190, 196, 207, 212, 224, 237]}, "dispersion_cm-1": {"(ζ, 0, 0)": {"ζ = 0": [0, 0, 0, 85, 93, 149, 158, 162, 166, 175, 186, 188, 197, 202, 209, 216, 234, 243], "ζ = 1/4*": [9, 10, 13, 86, 93, 149, 155, 166, 166, 175, 186, 188, 197, 203, 209, 216, 235, 243], "ζ = 1/2*": [17, 18, 23, 88, 94, 150, 150, 167, 170, 174, 186, 188, 197, 204, 209, 215, 235, 244], "ζ = 3/4*": [22, 23, 29, 91, 96, 147, 150, 167, 172, 173, 186, 189, 196, 206, 209, 214, 236, 244], "ζ = 1": [24, 25, 32, 92, 96, 146, 151, 166, 173, 173, 186, 189, 196, 206, 209, 214, 236, 245]}, "(0, ζ, 0)": {"ζ = 0": [0, 0, 0, 84, 104, 149, 158, 166, 175, 181, 186, 188, 197, 205, 209, 216, 232, 242], "ζ = 1/4*": [42, 63, 93, 102, 137, 148, 156, 159, 168, 180, 186, 187, 205, 205, 210, 210, 218, 232], "ζ = 1/2*": [61, 81, 114, 126, 129, 149, 162, 173, 179, 180, 183, 191, 194, 201, 205, 211, 212, 225], "ζ = 3/4*": [47, 67, 89, 101, 135, 148, 156, 167, 171, 182, 188, 188, 201, 204, 205, 211, 218, 233], "ζ = 1": [24, 25, 32, 92, 96, 146, 151, 166, 173, 173, 186, 189, 196, 206, 209, 214, 236, 245]}, "(0, 0, ζ)": {"ζ = 0": [0, 0, 0, 84, 93, 155, 158, 162, 166, 175, 188, 188, 197, 202, 210, 216, 241, 243], "ζ = 1/8*": [11, 20, 30, 82, 91, 153, 159, 162, 169, 175, 186, 188, 201, 202, 210, 216, 240, 243], "ζ = 1/4*": [23, 38, 58, 75, 86, 145, 159, 163, 175, 176, 187, 188, 202, 206, 209, 215, 236, 243], "ζ = 3/8*": [36, 54, 64, 79, 83, 132, 160, 163, 175, 181, 189, 192, 203, 207, 210, 218, 230, 244], "ζ = 1/2": [48, 53, 67, 69, 96, 123, 160, 164, 175, 182, 189, 197, 203, 205, 210, 223, 224, 244]}}, "density_of_states": {"bin_width_cm-1": 20, "percent_of_modes": [0, 2, 4, 6, 7, 4, 5, 10, 15, 18, 20, 9, 1]}, "mean_frequency_cm-1": 161, "mean_frequency_by_element_cm-1": {"Ir": 149, "Sb": 146, "Se": 167}, "debye_temperature_of_the_mean_frequency_K": 308, "widest_gap_cm-1": 0, "zero_point_energy_meV_per_atom": 29.9, "vibrational_free_energy_meV_per_atom": {"50 K": 29, "100 K": 25, "200 K": 6, "298 K": -24, "600 K": -161, "1000 K": -401}, "vibrational_entropy_J_per_K_mol_atoms": {"50 K": 3.5, "100 K": 11.5, "200 K": 25.0, "298 K": 34.2, "600 K": 51.1, "1000 K": 63.7}, "isochoric_heat_capacity_J_per_K_mol_atoms": {"50 K": 6.9, "100 K": 16.1, "200 K": 22.1, "298 K": 23.6, "600 K": 24.6, "1000 K": 24.8}, "isochoric_specific_heat_at_298_K_J_per_g_K": 0.225, "mean_on_site_force_constant_N_per_m": {"Ir": 296, "Sb": 184, "Se": 141}, "rms_displacement_along_one_axis_at_298_K_Å": {"Ir": 0.074, "Sb": 0.088, "Se": 0.087}, "rms_displacement_along_one_axis_at_0_K_Å": {"Ir": 0.028, "Sb": 0.036, "Se": 0.039}, "rms_displacement_by_axis_at_298_K_Å": {"Ir": {"a": 0.09, "b": 0.061, "c": 0.063}, "Sb": {"a": 0.104, "b": 0.074, "c": 0.072}, "Se": {"a": 0.095, "b": 0.08, "c": 0.083}}}, "ground_state": {"method": "r²SCAN+rVV10", "program": "dft", "energy_above_hull_meV_per_atom": 0, "magnetic_order": "none"}, "notes_on_the_results": {"notes": ["The zone's boundary is listed only where a wave doubles the cell. The softest mode there has 46% of its kinetic energy on Se, 32% on Ir and 22% on Sb, and moves the atoms mostly along b.", "The spectrum has no gap wider than 6 cm⁻¹.", "The displacements are rough, since they rest on long waves that slide layers, chains or molecules past one another."]}, "run_times": {"this_property": ["r²SCAN+rVV10 single point (6 atoms, 384 k-points): 39 s on 4 vCPUs (AMD EPYC).", "r²SCAN+rVV10 single point, 57 runs: from 13 s (6 atoms, 384 k-points) to 38 s (12 atoms, 192 k-points) on 16 vCPUs (AMD EPYC), summing to 24 min.", "r²SCAN DFPT permittivity and Born charges with their ground state (6 atoms, 160 k-points, 640-point k-mesh for the density and further k-points of its own for the field's response): 78 s on 16 vCPUs (AMD EPYC).", "phonopy, phonon spectrum and thermal properties from given force constants (6 atoms): 3 s on 4 vCPUs (AMD EPYC).", "phonopy, phonon density of states from given force constants (6 atoms): 2 s on 4 vCPUs (AMD EPYC).", "phonopy, phonon dispersion from given force constants (6 atoms): 2 s on 4 vCPUs (AMD EPYC).", "Together these used 6.9 vCPU-hours."]}}